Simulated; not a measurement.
{"title": "Infrared bands before and after a step. BH₃(g) → BH₂* + H*, at the two atoms of one dimer (bare Si and bare Si) on Si₀.₂₅Ge₀.₇₅(001)-2×1", "sort": "dissociative adsorption", "process": "epitaxy on Si₀.₂₅Ge₀.₇₅ from the vapour, or its doping, pretreatment or contamination", "equation": "BH₃(g) → BH₂* + H*", "surface": "Si₀.₂₅Ge₀.₇₅(001)-2×1: rows of dimers, eight to a cell. It is clean. The site is the two atoms of one dimer (Si and Si), which are bare. In the equation, * marks a group on the surface.", "molecules": ["borane"], "series": [{"series": "dissociative adsorption, as the crystal changes (reaction: BH₃(g) → BH₂* + H*; face: (001)-2×1; cover of the other sites: none; site: the two atoms of one dimer)", "what_changes": "the crystal", "here": "Si₀.₂₅Ge₀.₇₅, at the two atoms of one dimer (bare Si and bare Si)"}, {"series": "dissociative adsorption, as the reaction changes (crystal: Si₀.₂₅Ge₀.₇₅; face: (001)-2×1; cover of the other sites: none; at the two atoms of one dimer (bare Si and bare Si))", "what_changes": "the reaction", "here": "BH₃(g) → BH₂* + H*"}, {"series": "dissociative adsorption, as the strain changes (reaction: BH₃(g) → BH₂* + H*; crystal: Si₀.₂₅Ge₀.₇₅; face: (001)-2×1; cover of the other sites: none; at the two atoms of one dimer (bare Si and bare Si))", "what_changes": "the strain", "here": "none"}], "method": {"structures": "The slab has 7 atomic layers, and was built at the weighted mean of the r²SCAN+rVV10 lattice constants of Si and Ge. Its atoms are in one fixed random arrangement, apart from the site's, and other arrangements would give other values. Its lowest two layers are held, as is the underside's ending of H. The top's reconstruction and cover were chosen, and weren't tested against others. A learned potential (or in a few steps a rule) proposed the step's product, and r²SCAN+rVV10 in our DFT code relaxed it and the surface before the step. Lower forms may exist. The periodic cell is 15.84 by 15.84 Å at 90°, with about 10 Å of vacuum along z. For this record each method relaxed all but the 64 held atoms again, in that same cell, by our quasi-Newton optimiser on VASP's forces, to 0.015 eV/Å unless a doubt says otherwise.", "dft": "Plane-wave PAW DFT in VASP 6.6.1, with a cutoff of 520 eV, the single k-point (0.25, 0.25), Gaussian smearing of 0.02 eV, a dipole correction, and no spin unless a note says so. The slab's Ge has no semicore shells, but for some or all of the atoms that move. A value is r²SCAN+rVV10's unless it names another method.", "vibrations": "Each method's force constants are from central differences of its forces, at ±0.03 Å, or ±0.015 Å for an H on C, N, O, F or another H. Only the atoms whose positions are listed move: the added and the reacting groups, some other groups whose bond to H the step stretches, shortens or turns, and some of the atoms that hold them. The others are held in place, and atoms that a translation of the slab relates share their constants.", "bands": "A band gathers nearby modes with one assignment, and gives their summed intensity and their mean wavenumber, weighted by the intensities of r²SCAN+rVV10's modes. Another method's modes, and those with every moving H replaced by D, are matched by overlap, and left out where that is poor. Modes under 300 cm⁻¹ aren't given, nor the slab's own, nor most that are dark because like groups move out of phase. A band's coupling is the kinetic energy that the held neighbours would have as free masses, as a share of its own. It's stated from 4%, where the band is less sure, and the band is left out from 8%, or from 30% for a ligand's own motion. Some that are given still lie among the slab's own phonons, and would mix with them.", "assignments": "Our code makes the assignments, by each bond's share of the potential energy and the bends' kinetic energies. Shares are rough for bends, and for bonds in a ring or a bridge, so a name with a share under half is unsure too. “On” lists a group's bonded neighbours, and a dash says nothing of a bond's order. Symmetric and antisymmetric compare a bridge's bonds to like atoms, and otherwise the like bonds of the atom that is named first. A force constant is the Cartesian one between the bond's two atoms, along the bond, and not a valence one.", "intensities": "An intensity is the usual double-harmonic one, per mole of cells, for only the named directions of the field. The normal one is from the slope of the whole cell's dipole, so it includes the slab's screening, and is that for a field in the vacuum. That slope is found from the forces in fields of ±0.1 V/Å. No in-plane one is given for a structure with spin, a gap under 0.5 eV or Born charges that failed our checks, where a band that looks weak may be strong for a field along the surface.", "anharmonicity": "“With anharmonicity” is an estimate for stretches of H, which takes each bond as a Morse oscillator whose exponent is from DFT's forces at ±0.06 Å, with one exponent for all of a carbon's H. It's rough for hydrogen-bonded groups."}, "known_errors": ["Against 31 measured bands of groups on semiconductors, r²SCAN+rVV10's wavenumbers (with anharmonicity for stretches of H, and otherwise harmonic) are a median 0.6% off, or 12 cm⁻¹, with 12 too high. 30 are within 6%, and the worst is 7% off. Of 23 differences of 20 cm⁻¹ or more between like bands, 23 have the right sign, and their median error is 30%. That passed our marks, which were a median of 2.5%, nine in ten within 6%, four signs in five, and differences to 50%.", "Intensities weren't checked on surfaces. In 21 measured bands of 8 small gases, r²SCAN+rVV10's are a median 18% off, and lie between 0.7 and 1.6 times the measured ones, which are themselves unsure by 10 to 20%.", "On 10 structures, letting one more shell of atoms move moved the bands above 1200 cm⁻¹ by a median of under 0.1% (at most 0.9%), and moved or split the lower ones by a median 0.7% (at most 7.4%). The former's intensities of over 10 km/mol changed by a median of under 1% (at most 87%).", "On 10 structures, a cutoff of 800 eV with finer grids (or on a metal a finer k-mesh and semicore shells) moved the bands above 1200 cm⁻¹ by a median 0.4% (at most 0.9%), and moved or split the lower ones by a median 0.2% (at most 2.1%). The former's intensities of over 10 km/mol changed by a median 3% (at most 25%).", "Wavenumbers are unscaled, and are for this one structure at rest, with its periodic images moving in phase. Overtones, Fermi resonances, line widths, temperature, other conformers and sites, and coupling to groups that are held are all left out."], "after_the_step": {"moving_atoms": "BSi₂H₃", "modes_given": "10 of 18", "bands": [{"assignment": "antisymmetric B–H stretch of BH₂ on Si", "at": "B145", "modes": 1, "harmonic_per_cm": {"r²SCAN+rVV10": 2650, "rev-vdW-DF2": 2588}, "with_anharmonicity_per_cm": 2550, "harmonic_with_D_per_cm": 1982, "normal_intensity_km_per_mol": {"r²SCAN+rVV10": 0.0, "rev-vdW-DF2": 0.0}, "bond_Å": {"r²SCAN+rVV10": 1.194, "rev-vdW-DF2": 1.202}, "force_constant_eV_per_Å2": 22.1}, {"assignment": "symmetric B–H stretch of BH₂ on Si", "at": "B145", "modes": 1, "harmonic_per_cm": {"r²SCAN+rVV10": 2557, "rev-vdW-DF2": 2496}, "with_anharmonicity_per_cm": 2457, "harmonic_with_D_per_cm": 1850, "normal_intensity_km_per_mol": {"r²SCAN+rVV10": 27, "rev-vdW-DF2": 25}, "bond_Å": {"r²SCAN+rVV10": 1.194, "rev-vdW-DF2": 1.202}, "force_constant_eV_per_Å2": 22.1}, {"assignment": "Si–H stretch of SiH on two Ge and Si", "at": "Si11", "modes": 1, "harmonic_per_cm": {"r²SCAN+rVV10": 2121, "rev-vdW-DF2": 2037}, "with_anharmonicity_per_cm": 2040, "harmonic_with_D_per_cm": 1525, "normal_intensity_km_per_mol": {"r²SCAN+rVV10": 8.3, "rev-vdW-DF2": 7.8}, "bond_Å": {"r²SCAN+rVV10": 1.499, "rev-vdW-DF2": 1.514}, "force_constant_eV_per_Å2": 15.4}, {"assignment": "scissor of BH₂ on Si", "at": "B145", "modes": 1, "harmonic_per_cm": {"r²SCAN+rVV10": 1099, "rev-vdW-DF2": 1064}, "harmonic_with_D_per_cm": 847, "normal_intensity_km_per_mol": {"r²SCAN+rVV10": 12, "rev-vdW-DF2": 12}}, {"assignment": "wag of BH₂ on Si", "at": "B145", "modes": 1, "harmonic_per_cm": {"r²SCAN+rVV10": 856, "rev-vdW-DF2": 814}, "harmonic_with_D_per_cm": 662, "normal_intensity_km_per_mol": {"r²SCAN+rVV10": 6.0, "rev-vdW-DF2": 5.4}}, {"assignment": "Si–B stretch of BH₂ on Si", "at": "B145", "modes": 1, "harmonic_per_cm": {"r²SCAN+rVV10": 696, "rev-vdW-DF2": 680}, "harmonic_with_D_per_cm": 638, "normal_intensity_km_per_mol": {"r²SCAN+rVV10": 0.8, "rev-vdW-DF2": 0.7}, "bond_Å": {"r²SCAN+rVV10": 1.943, "rev-vdW-DF2": 1.947}, "force_constant_eV_per_Å2": 13.2}, {"assignment": "bend of SiH on two Ge and Si", "at": "Si11", "modes": 1, "harmonic_per_cm": {"r²SCAN+rVV10": 613, "rev-vdW-DF2": 583}, "harmonic_with_D_per_cm": 448, "normal_intensity_km_per_mol": {"r²SCAN+rVV10": 0.0, "rev-vdW-DF2": 0.0}}, {"assignment": "rock of BH₂ on Si", "at": "B145", "modes": 1, "harmonic_per_cm": {"r²SCAN+rVV10": 589, "rev-vdW-DF2": 569}, "harmonic_with_D_per_cm": 476, "normal_intensity_km_per_mol": {"r²SCAN+rVV10": 0.0, "rev-vdW-DF2": 0.0}}, {"assignment": "bend of SiH on two Ge and Si", "at": "Si11", "modes": 1, "harmonic_per_cm": {"r²SCAN+rVV10": 562, "rev-vdW-DF2": 522}, "harmonic_with_D_per_cm": 434, "normal_intensity_km_per_mol": {"r²SCAN+rVV10": 0.1, "rev-vdW-DF2": 0.2}}, {"assignment": "torsion of BH₂ on Si", "at": "B145", "modes": 1, "harmonic_per_cm": {"r²SCAN+rVV10": 485, "rev-vdW-DF2": 475}, "harmonic_with_D_per_cm": 367, "normal_intensity_km_per_mol": {"r²SCAN+rVV10": 0.0, "rev-vdW-DF2": 0.0}}], "agreement": "rev-vdW-DF2's wavenumbers lie a mean 3.7% below r²SCAN+rVV10's, and it agrees on the order of 11 of 11 pairs of bands 20 to 200 cm⁻¹ apart.", "positions_Å": "Si11 8.67 7.97 13.98; Si12 11.12 7.95 14.02; B145 10.63 7.99 15.90; H146 8.18 8.00 15.39; H147 10.43 9.03 16.44; H148 10.42 6.96 16.48"}, "difference_spectrum": {"about": "r²SCAN+rVV10's harmonic spectrum of the moving groups alone, after the step less before, for a field along the normal, with Gaussian lines 20 cm⁻¹ wide at half height. These are its largest peaks above 950 cm⁻¹ that come from the bands given, each as the km/mol of one line of the same height. A band that only shifts makes a loss beside a gain, though one of the two can be too low or too weak to be listed. Gases aren't included. Nor are any groups that were held, whose intensities can change by as much or more, as an adsorbate screens or turns them.", "peaks": [{"per_cm": 2557, "gain": 27, "mostly": "symmetric B–H stretch of BH₂ on Si"}, {"per_cm": 2121, "gain": 8.3, "mostly": "Si–H stretch of SiH on two Ge and Si"}, {"per_cm": 1099, "gain": 12, "mostly": "scissor of BH₂ on Si"}]}, "notes": ["PBEsol gives no values after the step. It relaxed to another structure than r²SCAN+rVV10's, in which B145–H146 and Si11–B145 formed.", "No bands were calculated before the step, where the reacting site has only bare atoms."], "run_times": ["r²SCAN+rVV10 relaxation in VASP, after a rough warm-up in PBEsol (148 atoms): 1,592 s on 32 vCPUs (AMD EPYC).", "r²SCAN+rVV10 force constants and dipole derivatives by finite differences in VASP, after a rough warm-up in PBEsol, 2 runs (148 atoms): 4,868 to 5,904 s each on 32 vCPUs (AMD EPYC).", "r²SCAN+rVV10 forces in two fields along the normal in VASP, after a rough warm-up in PBEsol (148 atoms): 881 s on 32 vCPUs (AMD EPYC).", "rev-vdW-DF2 relaxation in VASP, after a rough warm-up in PBEsol (148 atoms): 3,285 s on 16 vCPUs (AMD EPYC).", "rev-vdW-DF2 force constants and dipole derivatives by finite differences in VASP, after a rough warm-up in PBEsol (148 atoms): 11,487 s on 16 vCPUs (AMD EPYC).", "rev-vdW-DF2 forces in two fields along the normal in VASP, after a rough warm-up in PBEsol (148 atoms): 1,518 s on 16 vCPUs (AMD EPYC).", "PBEsol relaxation in VASP, after a rough warm-up in PBEsol (148 atoms): 3,674 s on 16 vCPUs (AMD EPYC).", "PBEsol force constants and dipole derivatives by finite differences in VASP, after a rough warm-up in PBEsol (148 atoms): 11,542 s on 16 vCPUs (AMD EPYC).", "PBEsol Born charges by perturbation theory in VASP, after a rough warm-up in PBEsol (148 atoms): 1,740 s on 16 vCPUs (AMD EPYC).", "PBEsol forces in two fields along the normal in VASP, after a rough warm-up in PBEsol (148 atoms): 841 s on 16 vCPUs (AMD EPYC)."]}